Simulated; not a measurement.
{"formula": "HfZrNi4", "space_group": "F-43m", "property": "electric field gradients and quadrupole couplings", "method": {"name": "r²SCAN", "program": "our DFT code", "known_error": "In our tests on 74 crystals, 83 quadrupole couplings of various elements lay typically 10% from the measured ones, and within 25% four times in five, though small ones can be far off."}, "notes": ["The gradients are for atoms at rest. Vzz is the tensor's principal value of largest size. A coupling is the size of eQVzz/h, for the isotope's tabulated quadrupole moment Q (Stone, IAEA, INDC(NDS)-0833, 2021).", "Spin–orbit coupling is left out, which can move the gradients at and beside Hf. In our tests it moved some heavy elements' by next to nothing, and Bi's in Bi₂Se₃ by over half.", "The gradient at Ni is less sure than the known error says. In our repeats of gradients over 0.3 × 10²¹ V/m² that passed our other checks, our DFT code's and VASP's sizes differed by over a quarter at 17 of 48 sites of Ni and 12 of 44 of Ir, against 4% of all others."], "values": {"sites": {"Hf": {"Vzz_1e21_V_per_m2": 0.0}, "Zr": {"Vzz_1e21_V_per_m2": 0.0}, "Ni": {"Vzz_1e21_V_per_m2": -2.04, "asymmetry": 0.0, "Vzz_axis": "along ⟨111⟩", "isotope": "61Ni", "quadrupole_coupling_size_MHz": 7.99, "highest_NQR_line_MHz": 3.99}}}, "structure": {"cell": {"a": 6.889}, "sites": [["Hf", "4a", 0, 0, 0], ["Zr", "4c", 0.25, 0.25, 0.25], ["Ni", "16e", 0.6252, 0.6252, 0.6252]], "relaxed_in": "r²SCAN", "starting_structure": "a calculated one from the Alexandria database"}, "ground_state": {"method": "r²SCAN", "program": "our DFT code", "energy_above_hull_meV_per_atom": 65, "magnetic_order": "none"}, "notes_on_the_results": {"notes": ["Among the atoms of Ni, Vzz lies along 4 different directions.", "By Löwdin's projections, Ni's d orbitals hold 8.79 electrons, and dxy + dx²−y² − (dxz + dyz)/2 − dz² is +0.02, with z along the axis of Vzz. These counts move charge from anions to cations, so they compare only between sites with like neighbours, and to about 0.03 electron. A positive imbalance makes Vzz more positive, but uneven p orbitals, which aren't counted, often outweigh it."]}, "run_times": {"this_property": ["Our DFT code, r²SCAN single point with electric field gradients, 2 runs (6 atoms): 16 s (13×13×13 k-mesh) and 29 s (17×17×17 k-mesh) on 4 vCPUs (AMD EPYC).", "Our DFT code, r²SCAN single point (6 atoms, 10×10×10 k-mesh): 14 s on 4 vCPUs (AMD EPYC).", "Together these used 3.9 vCPU-minutes."]}}